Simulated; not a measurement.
{"property": "capture of carriers at a defect's level", "host": "silicon", "formula": "Si", "space_group": "Fd-3m", "defect": "an interstitial C next to an interstitial F", "symbol": "C_i–F_i", "level": "(0/-1)", "series": ["Capture at the levels of C_i–F_i in silicon", "Capture at the (0/-1) level of C_i in silicon, alone and with a neighbouring defect", "Capture at the (0/-1) level of F_i in silicon, alone and with a neighbouring defect"], "method": "Every value is calculated by DFT, and not measured, in our plane-wave PAW DFT code. Each is under its method's name: the screened hybrid HSE06; DD-r²SCAN, which is r²SCAN with a share of 1/ε∞ = 0.089 of unscreened exact exchange; the middle-range hybrid HISS; or plain r²SCAN, whose gap is too narrow. The cell has 216 sites, on r²SCAN's lattice, with a shifted 2×2×2 k-mesh and smooth cutoffs centred on 510 eV (HSE06 and HISS) and 570 eV (DD-r²SCAN and r²SCAN). Each charge's start came from a search of many sites, shapes and spins in r²SCAN and HSE06, on an earlier build. HSE06 relaxed those starts. To find two states that a downhill path joins, one charge's structure is then given the other charge and relaxed. Each method relaxed both states at those spins, and followed each along the line through the minima, with closed shells kept unpolarised. Lower electronic states were searched for at both minima's structures, and not at the other points. The points take a looser SCF tolerance than the default, which moved a test's energy by under 0.2 meV. Where the carrier leaves its orbital on the defect, the difference of the two curves is extended as a straight line. Levels have Kumagai and Oba's correction (Phys. Rev. B 89, 195205), and count from that method's own band edges. Cross-sections follow Alkauskas, Yan and Van de Walle (Phys. Rev. B 90, 075202), on each method's anharmonic curves. All take HSE06's electron–phonon coupling with the bands within 26 meV of the edge, uncorrected for the cell's charge, and a point charge's Sommerfeld factor at HSE06's harmonic mean mass. That analysis is by our own code. There is no spin–orbit coupling, dispersion term, vibrational entropy or narrowing of the gap by vibrations.", "lab_check": {"result": "This kind missed most of the marks that were set before it was compared with measurements. Only its levels passed. The figures are HSE06's, mostly for Si, Ge and GaN, and no gate oxide or silicon nitride was checked.", "levels": "Passed in HSE06 and DD-r²SCAN, and missed in the other two. 55 of 57 were found, and missed by 0.13 eV on average (10% of the gap), and by up to 0.67. DD-r²SCAN's missed by 0.13, HISS's by 0.18 and r²SCAN's by 0.28. Differences within a host missed by 0.14 eV, which is 90% of their mean size, though those over 0.2 eV had the right sign in 93% of pairs. The only three in oxides (Ga₂O₃ and ZnO) were all about 0.4 eV too shallow (34 to 71% of their depth). HSE06's gaps of GaN and AlN are 8% too narrow, and the other hybrids' 5 to 16% too wide. Oxides' gaps may be further off.", "relaxation_energies": "Missed. 20 were too large by 0.17 eV on average (53% of the measured mean), as an offset and not a factor, and the other hybrids' were larger still. In GaN about 0.07 eV of that comes from how the measured ones are defined. Changes within a host were good to 28%, and those over 0.1 eV had the right sign in 96% of pairs. Ten phonon energies were 37% too low, largely as they leave out the ions beyond the cell.", "light": "Missed. All 16 energies were too low, by 0.45 eV on average (17%; DD-r²SCAN's missed by 12% and HISS's by 11%) and by up to 1.3 in ZnO, though changes over 0.2 eV within a host all had the right sign. Ten widths in GaN were within 11% on average, but their order was unreliable.", "cross_sections": "Missed badly. 30 of 44 got a value. The 16 that release under three times their relaxation energy were off by a median factor of 10, and by up to 10⁵. The other 14 were off by a median factor of about 6,000, and by up to 10¹⁰ or more, nearly all too low, as were all 7 at attractive centres.", "barriers": "Missed. The cross-sections' own had a value for only 11, which missed by 0.02 eV on average, or as much as their size. Of the 16 classical barriers on the curves, 8 were under 0.1 eV, and the rest were 0.12 to 2.3 eV. So a high barrier or a small cross-section here doesn't show that the real capture is slow."}, "known_error": "A random sample, of 69 levels of 25 defects, was repeated in HSE06 in a cell about twice as large, at one k-point. In gaps over 2 eV the levels moved by 0.3% of the gap on average, the relaxation energies by 1.5% of their mean and the barriers by 5% of theirs. In narrower gaps those were 1.3%, 7% and 27%, the last mostly in a few cases. Cross-sections typically moved under twofold, but at worst by over 10⁵ (in Ge). By the later, fuller set of those repeats, about one in nine distances between the minima, and one in seven Huang–Rhys factors, moved by 10% or more. Searching 26 crossings in all coordinates changed their barriers by about 20% of their mean, and lowered 5 by over 0.1 eV. In a small cell, VASP's HSE06 repeated 172 sums of the two relaxation energies to 0.3% of their mean in the wider gaps, and to 0.5% in the narrower. In one more it ended in another electronic state, and was 55% higher. A barrier that rests on an extended curve is rough. Searching 61 defects again, with three times the random moves, found a lower state at 7 of their 183 stable charges (4%).", "definitions": "Q is the mass-weighted distance along the straight line from the higher charge's minimum (x = 0) to the lower's (x = 1). A charge's relaxation energy is its energy at the other's structure above its own minimum. Its phonon energy is from the cell's curvature along Q about that minimum, and its Huang–Rhys factor counts the phonons in its relaxation. A barrier on the curves is the least classical energy at which the two states meet, with the carrier at its band's edge. Tunnelling or a crossing off the line can make a real activation energy far lower, and a repulsive centre's field adds to it. Marcus's is (released − λ)²/4λ, for the mean relaxation energy λ, where the two are within twofold. A capture is inverted if it releases more than the final charge's relaxation energy. Light's energies are vertical ones, between the level and that band's edge. They're given where they lie in the gap and both charges keep the carrier on the defect, and don't show that it glows. A width is at half height, for a Gaussian. It takes one vibration along the line for all those in the cell, and so is narrower than they would give wherever soft and stiff ones both take part. A cross-section is for direct capture by many phonons alone, into one final structure, and is the coefficient over √(3kT/m), with the density-of-states mass. It leaves out capture through excited or hydrogen-like states, other vibrations, Auger capture and light, so a real one can be far larger. The carrier is taken to be in its band, though many oxides trap holes by themselves. A host's atom between the sites, with an empty site beside it, has sometimes just swung aside by about 1 Å, with its bonds whole. A small v is a vacancy.", "band_gap_eV": {"HSE06": 1.14, "DD-r²SCAN": 1.15, "HISS": 1.42, "r²SCAN": 0.77}, "level_above_valence_band_eV": {"HSE06": 0.74, "DD-r²SCAN": 0.74, "HISS": 0.99, "r²SCAN": 0.51}, "distance_between_the_minima_u½Å": {"HSE06": 0.83, "DD-r²SCAN": 0.81, "HISS": 0.86, "r²SCAN": 0.76}, "longest_move_of_an_atom_Å": {"HSE06": 0.06, "DD-r²SCAN": 0.05, "HISS": 0.06, "r²SCAN": 0.05}, "states": [{"charge": 0, "net_spin_μB": 1, "structure_in_HSE06": "One C lies between the sites, with 3 Si at 1.78 to 1.87 Å. One F lies between the sites, with 1 Si at 1.65 Å. Those two atoms are 2.70 Å apart.", "relaxation_energy_eV": {"HSE06": 0.1, "DD-r²SCAN": 0.1, "HISS": 0.14, "r²SCAN": 0.08}, "phonon_energy_meV": {"HSE06": 35, "DD-r²SCAN": 35, "HISS": 38, "r²SCAN": 34}, "Huang_Rhys_factor": {"HSE06": 3.0, "DD-r²SCAN": 2.8, "HISS": 3.6, "r²SCAN": 2.4}}, {"charge": -1, "net_spin_μB": 0, "structure_in_HSE06": "One C lies between the sites, with 3 Si at 1.75 to 1.82 Å. One F lies between the sites, with 1 Si at 1.66 Å. Those two atoms are 2.71 Å apart.", "relaxation_energy_eV": {"HSE06": 0.11, "DD-r²SCAN": 0.1, "HISS": 0.14, "r²SCAN": 0.08}, "phonon_energy_meV": {"HSE06": 37, "DD-r²SCAN": 37, "HISS": 41, "r²SCAN": 35}, "Huang_Rhys_factor": {"HSE06": 2.9, "DD-r²SCAN": 2.8, "HISS": 3.4, "r²SCAN": 2.3}}], "electron_capture": {"reaction": "C_i–F_i(0) + e⁻ → C_i–F_i(-1)", "centre": "neutral", "energy_released_eV": {"HSE06": 0.4, "DD-r²SCAN": 0.41, "HISS": 0.44, "r²SCAN": 0.27}, "barrier_on_the_curves_eV": {"HSE06": 0.21, "DD-r²SCAN": 0.24, "HISS": 0.16, "r²SCAN": 0.11}, "Marcus's_barrier_eV": {"HSE06": 0.21, "DD-r²SCAN": 0.23, "HISS": 0.16, "r²SCAN": 0.1}, "emitted_light_eV": {"HSE06": 0.29, "DD-r²SCAN": 0.31, "HISS": 0.3, "r²SCAN": 0.18}, "its_width_at_0_K_eV": {"HSE06": 0.14, "DD-r²SCAN": 0.14, "HISS": 0.17, "r²SCAN": 0.12}, "absorbed_light_that_frees_the_carrier_eV": {"HSE06": 0.5, "DD-r²SCAN": 0.51, "HISS": 0.57, "r²SCAN": 0.35}, "doubts_on_the_cross_section": "In HSE06 the capture releases over three times its relaxation energy, where one vibration gives far too little, and other routes usually take over.", "direct_multiphonon_cross_section_at_300_K_cm²": {"HSE06": 1.1e-16, "DD-r²SCAN": 6.6e-17, "HISS": 2.5e-16, "r²SCAN": 9.8e-16}, "its_range_among_the_hybrids_in_decades": 0.6, "in_HSE06": {"coupling_eV_per_u½Å": 0.026, "coupling_taken_at": "C_i–F_i(-1)", "Sommerfeld_factor_at_300_K": 1.0, "coefficient_at_300_K_cm³_per_s": 2.3e-09, "cross_section_cm²": {"150 K": 4.7e-17, "450 K": 2.5e-16}, "its_activation_energy_near_300_K_eV": 0.05}}, "hole_capture": {"reaction": "C_i–F_i(-1) + h⁺ → C_i–F_i(0)", "centre": "attractive", "energy_released_eV": {"HSE06": 0.74, "DD-r²SCAN": 0.74, "HISS": 0.99, "r²SCAN": 0.51}, "barrier_rests_on_an_extended_curve_in": "HSE06, DD-r²SCAN, HISS and r²SCAN", "barrier_on_the_curves_eV": {"HSE06": 1.39, "DD-r²SCAN": 1.51, "HISS": 2.19, "r²SCAN": 0.69}, "Marcus's_barrier_eV": {"HSE06": 0.96, "DD-r²SCAN": 1.0, "HISS": 1.3, "r²SCAN": 0.55}, "emitted_light_eV": {"HSE06": 0.64, "DD-r²SCAN": 0.64, "HISS": 0.85, "r²SCAN": 0.43}, "its_width_at_0_K_eV": {"HSE06": 0.14, "DD-r²SCAN": 0.14, "HISS": 0.17, "r²SCAN": 0.13}, "absorbed_light_that_frees_the_carrier_eV": {"HSE06": 0.85, "DD-r²SCAN": 0.84, "HISS": 1.12, "r²SCAN": 0.59}, "doubts_on_the_cross_section": "In HSE06 the capture releases over three times its relaxation energy, where one vibration gives far too little, and other routes usually take over. An attractive centre often captures much faster through its hydrogen-like states.", "direct_multiphonon_cross_section_at_300_K_cm²": {"HSE06": 6e-22, "DD-r²SCAN": 3.8e-22, "HISS": 4e-24, "r²SCAN": 8.8e-19}, "its_range_among_the_hybrids_in_decades": 2.2, "in_HSE06": {"coupling_eV_per_u½Å": 0.017, "coupling_taken_at": "C_i–F_i(0)", "Sommerfeld_factor_at_300_K": 6.9, "coefficient_at_300_K_cm³_per_s": 9.3e-15, "cross_section_cm²": {"150 K": 8.6e-23, "450 K": 4.5e-21}, "its_activation_energy_near_300_K_eV": 0.11}}, "agreement_between_methods": {"the_level_lies": {"in the gap's upper half": "HSE06, DD-r²SCAN, HISS and r²SCAN"}, "the_lower_barrier_on_the_curves_is": {"the electron's": "HSE06, DD-r²SCAN, HISS and r²SCAN"}, "the_electron's_capture_is": {"inverted": "HSE06, DD-r²SCAN, HISS and r²SCAN"}, "the_hole's_capture_is": {"inverted": "HSE06, DD-r²SCAN, HISS and r²SCAN"}, "range_of_λ_among_the_hybrids_as_percent_of_its_mean": 32}, "atoms_in_HSE06": {"orbital_that_takes_the_carrier": "By Löwdin's projections at x = 0.5 and one k-point, which can make like atoms differ, it has 50% on C1 (mostly p), 5% on Si9 (mostly p) and 5% on Si10 (mostly p), and 6% on the half of the atoms that is furthest from the defect.", "bonds_and_near_distances_that_change_most_Å_from_0_to_-1": ["Si3–C1 1.871 → 1.820", "Si2–C1 1.852 → 1.803", "Si1–C1 1.785 → 1.753", "Si3–Si13 2.323 → 2.312", "Si12–Si3 2.323 → 2.312", "Si14–Si2 2.338 → 2.328"], "columns": "atom | place at x = 0, in Å from the defect's middle | move to x = 1, in Å | moments at x = 0 and 1, in μB", "nearest_atoms": ["F1 | -0.59 0.59 1.06 | 0.00 0.00 0.00 | 0.00 0.00", "C1 | 0.59 -0.59 -1.06 | 0.00 0.00 -0.02 | 0.46 0.00", "Si1 | 0.55 -0.55 0.72 | 0.00 0.00 -0.06 | 0.06 0.00", "Si2 | 1.84 -1.84 -1.63 | -0.03 0.03 0.00 | 0.05 0.00", "Si3 | -0.65 0.65 -1.70 | 0.03 -0.03 0.00 | 0.05 0.00", "Si4 | -2.02 2.02 -0.15 | 0.02 -0.02 -0.01 | 0.00 0.00", "Si5 | 0.66 2.15 2.76 | 0.00 0.00 0.01 | 0.01 0.00", "Si6 | -2.16 -0.66 2.76 | 0.00 0.00 0.01 | 0.01 0.00", "Si7 | -0.72 3.43 1.28 | 0.00 -0.01 0.00 | 0.00 0.00", "Si8 | -3.43 0.72 1.28 | 0.01 0.00 0.00 | 0.00 0.00", "Si9 | -0.81 -2.21 1.58 | 0.03 0.02 0.01 | 0.04 0.00", "Si10 | 2.21 0.81 1.58 | -0.02 -0.03 0.01 | 0.04 0.00", "Si11 | -0.73 0.73 4.07 | 0.00 0.00 0.00 | 0.00 0.00", "Si12 | 0.67 2.14 -2.89 | -0.03 0.00 0.00 | 0.03 0.00", "Si13 | -2.15 -0.67 -2.89 | 0.00 0.03 0.00 | 0.03 0.00", "Si14 | 3.38 -0.59 -2.86 | 0.00 -0.02 0.01 | 0.03 0.00"]}, "curves_in_HSE06": {"columns": "x | Q in u½Å | the cell's energy in eV above its own minimum, of C_i–F_i(0) | of C_i–F_i(-1). Brackets mark a point that the curve leaves out, as one charge's electrons are changing their state there or before it, and a dash one that wasn't obtained.", "points": ["-5.50 | -4.57 | 2.578 | (3.492)", "-3.93 | -3.27 | 1.381 | 2.157", "-2.50 | -2.08 | 0.584 | 1.160", "-1.17 | -0.97 | 0.133 | 0.474", "0.00 | 0.00 | 0.000 | 0.107", "0.25 | 0.21 | 0.006 | 0.061", "0.50 | 0.42 | 0.026 | 0.027", "0.75 | 0.62 | 0.058 | 0.007", "1.00 | 0.83 | 0.104 | 0.000", "2.13 | 1.77 | 0.493 | 0.151", "3.23 | 2.69 | 1.177 | 0.621", "4.29 | 3.56 | (2.136) | 1.422", "5.34 | 4.44 | – | 2.626"]}, "host_crystal": {"primitive_cell_Å": ["0.0000 2.7221 -2.7221", "-2.7221 -2.7221 0.0000", "0.0000 2.7221 2.7221"], "supercell_matrix": [[-3, -6, -3], [-3, 0, 3], [-3, 0, -3]], "nearest_image_Å": 16.3, "means_over_directions_in_HSE06": {"optical_permittivity": 11.22, "static_permittivity": 11.2}, "masses_of_one_band_and_valley_in_HSE06": {"electron": {"density_of_states": 0.32, "harmonic_mean": 0.26}, "hole": {"density_of_states": 0.57, "harmonic_mean": 0.22}}}, "run_times": ["HSE06 relaxation and search for lower electronic states in our DFT code, 3 runs (218 atoms): 48 to 58 s each on one H100.", "HSE06 in our DFT code: both charges' relaxations, the points of both curves, and the searches for lower electronic states (218 atoms): 578 s on one H100.", "HSE06 relaxation of the perfect supercell, and band edges in the primitive cell, in our DFT code (216 atoms): 22 s on one H200.", "HSE06 electron–phonon couplings with the band edges in our DFT code (218 atoms): 621 s on one H100.", "DD-r²SCAN in our DFT code: both charges' relaxations, the points of both curves, and the searches for lower electronic states (218 atoms): 1,014 s on one H100.", "DD-r²SCAN relaxation of the perfect supercell, and band edges in the primitive cell, in our DFT code (216 atoms): 26 s on one H200.", "HISS in our DFT code: both charges' relaxations, the points of both curves, and the searches for lower electronic states (218 atoms): 605 s on one H100.", "HISS relaxation of the perfect supercell, and band edges in the primitive cell, in our DFT code (216 atoms): 36 s on one H200.", "r²SCAN in our DFT code: both charges' relaxations, the points of both curves, and the searches for lower electronic states (218 atoms): 5,077 s on 32 vCPUs (AMD EPYC 9755).", "r²SCAN relaxation of the perfect supercell, and band edges in the primitive cell, in our DFT code (216 atoms): 57 s on 32 vCPUs (AMD EPYC)."]}